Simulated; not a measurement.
{"formula": "AgSn2BrCl4", "space_group": "C2/m", "property": "band gap", "method": {"name": "HSE06, without phonons or spin–orbit coupling, but for the values that name the coupling", "program": "dft", "known_error": "In our tests on 80 compounds of Cu or Ag, HSE06 missed the measured gap by 0.35 eV on average, and was usually too narrow."}, "notes": ["HSE06's band edges were sought on its k-mesh, at points where the ground state's bands lie at or near their edges, and where its own levels pointed to a narrower gap. So a place that symmetry doesn't fix is usually taken from those bands, and is only rough.", "The change that spin–orbit coupling makes to the gap is from HSE06 made self-consistent with it.", "Coordinates of k are in the reciprocal axes of the conventional cell."], "caution": "The crystal's structure or ground state is in some doubt; see the notes after the results.", "values": {"band_gap_eV": 3.31, "gap_type": "indirect", "valence_top_at": "zone-boundary point k = (0, 0, 0.5)", "conduction_bottom_at": "zone-boundary point k = (1, 0, 0)", "least_direct_gap_eV": 3.46, "least_direct_gap_at": "near k = (0.13, 0, −0.46)", "band_gap_with_spin_orbit_eV": 3.22, "least_direct_gap_with_spin_orbit_eV": 3.39}, "structure": {"cell": {"a": 12.576, "b": 4.086, "c": 8.282, "beta": 111.29}, "sites": [["Ag", "2a", 0, 0, 0], ["Sn", "4i", 0.1849, 0, 0.7124], ["Br", "2d", 0, 0.5, 0.5], ["Cl", "4i", 0.1728, 0, 0.3221], ["Cl", "4i", 0.3687, 0, 0.0465]], "relaxed_in": "r²SCAN+rVV10", "starting_structure": "a calculated one from the Alexandria database"}, "ground_state": {"method": "r²SCAN+rVV10", "program": "dft", "energy_above_hull_meV_per_atom": 32, "band_gap_eV": 2.73, "band_gap_with_spin_orbit_eV": 2.66, "magnetic_order": "none"}, "notes_on_the_results": {"notes": ["The remaining notes are on the crystal's structure and ground state.", "The crystal's relaxation moved far from the starting structure."]}, "run_times": {"this_property": ["HSE06 single point with band energies, 2 runs (8 atoms): 11 s (24 k-points, bands at 2 k-points) and 18 s (60 k-points, bands at 8 k-points) on 16 vCPUs (Intel Xeon).", "HSE06+SOC single point with band energies (8 atoms, 24 k-points, bands at 2 k-points): 38 s on 16 vCPUs (AMD EPYC).", "Together these used 18 vCPU-minutes."]}}